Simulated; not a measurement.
{"formula": "Ni2AuSe4", "space_group": "P-1", "property": "Bader charges", "method": {"name": "r²SCAN, with Bader's analysis of the density", "program": "our DFT code", "known_error": "In our tests on over 100 crystals, our DFT code's and VASP's mean charges of an element differed by 0.01 e in the median, and by about 0.3 e at most, in perchlorates, where our DFT code's match a calculation with all the electrons."}, "notes": ["A Bader charge is not an oxidation state: in a salt it's usually smaller, and in an alloy it also counts how the atoms share the space.", "Our own script averages the atoms' charges, and gives any maximum of the density on a bond between two like atoms of a non-metal or metalloid to those atoms.", "Electrons between the atoms, as in an electride, count as an atom's unless the density has a maximum there.", "The values leave out spin–orbit coupling."], "values": {"mean_charges_e": {"Ni": 0.44, "Au": 0.15, "Se": -0.26}, "mean_basin_volumes_Å3": {"Ni": 12.3, "Au": 25.1, "Se": 25.7}}, "structure": {"cell": {"a": 3.838, "b": 6.381, "c": 6.491, "alpha": 79.15, "beta": 78.64, "gamma": 84.69}, "sites": [["Ni", "2i", 0.3514, 0.4624, 0.2878], ["Au", "1a", 0, 0, 0], ["Se", "2i", 0.1745, 0.6833, 0.5367], ["Se", "2i", 0.4599, 0.2604, 1.0095]], "relaxed_in": "r²SCAN", "starting_structure": "a calculated one from the Alexandria database"}, "ground_state": {"method": "r²SCAN", "program": "our DFT code", "energy_above_hull_meV_per_atom": 85, "magnetic_order": "none"}, "run_times": {"this_property": ["Our DFT code, r²SCAN single point with Bader charges (7 atoms, 624 k-points): 35 s on 16 vCPUs (Intel Xeon)."]}}